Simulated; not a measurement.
{"formula": "Ta3Nb4Co6", "space_group": "R-3m", "property": "electric field gradients and quadrupole couplings", "method": {"name": "r²SCAN", "program": "dft", "known_error": "In our tests on 74 crystals, none a known magnet or with a U, 83 quadrupole couplings lay typically 10% from the measured ones, but small ones can be far off, and in four salts with nearly degenerate d orbitals Fe's Mössbauer splittings were mostly 1.6 to 3 times too large."}, "notes": ["The gradients are for atoms at rest. Vzz is the tensor's principal value of largest size. A coupling is the size of eQVzz/h, for the isotope's tabulated quadrupole moment Q (Stone, IAEA, INDC(NDS)-0833, 2021). A site's number counts its element's sites in the structure's order.", "Spin–orbit coupling is left out, which can move the gradients at and beside Ta. In our tests it moved some heavy elements' by next to nothing, and Bi's in Bi₂Se₃ by over half.", "The remaining notes are on the crystal's structure and ground state.", "r²SCAN puts the magnetic metals Cr, Fe and Co too low in energy beside many of their compounds, so one that has been made can seem unstable, most of all where that element is among its competing phases.", "r²SCAN can give a metal moments that are too large, or that the real one lacks, and can choose the wrong order."], "caution": "Some of these results are doubtful; see the notes after them.", "values": {"sites": {"Ta1": {"Vzz_1e21_V_per_m2": -8.65, "asymmetry": 0.73, "isotope": "181Ta", "quadrupole_coupling_size_MHz": 663, "highest_NQR_line_MHz": 134}, "Ta2": {"Vzz_1e21_V_per_m2": 24.3, "asymmetry": 0.05, "isotope": "181Ta", "quadrupole_coupling_size_MHz": 1863, "highest_NQR_line_MHz": 399}, "Nb1": {"Vzz_1e21_V_per_m2": -6.37, "asymmetry": 0.3, "Vzz_axis": "along c", "isotope": "93Nb", "quadrupole_coupling_size_MHz": 49.3, "highest_NQR_line_MHz": 8.15}, "Nb2": {"Vzz_1e21_V_per_m2": 0.69, "asymmetry": 0.42, "Vzz_axis": "at right angles to c", "isotope": "93Nb", "quadrupole_coupling_size_MHz": 5.3, "highest_NQR_line_MHz": 0.87}, "Co": {"Vzz_1e21_V_per_m2": 1.65, "asymmetry": 0.67, "isotope": "59Co", "quadrupole_coupling_size_MHz": 16.8, "highest_NQR_line_MHz": 3.43}}}, "structure": {"cell": {"a": 4.945, "c": 26.369}, "sites": [["Ta", "3a", 0, 0, 0], ["Ta", "6c", 0, 0, 0.4496], ["Nb", "6c", 0, 0, 0.1656], ["Nb", "6c", 0, 0, 0.3457], ["Co", "18h", 0.1629, 0.8371, 0.7453]], "relaxed_in": "r²SCAN", "starting_structure": "a calculated one from the Open Quantum Materials Database"}, "ground_state": {"method": "r²SCAN", "program": "dft", "energy_above_hull_meV_per_atom": 43, "magnetic_order": "antiferromagnetic"}, "notes_on_the_results": {"notes": ["By Löwdin's projections, Nb1's d orbitals hold 4.37 electrons, and dxy + dx²−y² − (dxz + dyz)/2 − dz² is +0.07, with z along the axis of Vzz; Nb2's d orbitals hold 4.43 electrons, and dxy + dx²−y² − (dxz + dyz)/2 − dz² is −0.03, with z along the axis of Vzz. These counts move charge from anions to cations, so they compare only between sites with like neighbours, and to about 0.03 electron. A positive imbalance makes Vzz more positive, but uneven p orbitals, which aren't counted, often outweigh it.", "At Ta1, Ta2 and Co, a coarser mesh of k-points may change the gradient by up to a quarter, or by 0.04 × 10²¹ V/m² where it is small.", "The gradients are those of the magnetic state, whose order, uneven filling of the orbitals or slight distortion can give a site a gradient or an asymmetry that the structure's symmetry forbids. Where it makes a site's atoms differ, the largest is given. Vzz runs from +1.37 to +1.65 at Co. An NQR line leaves out the hyperfine field of that order, which would split it.", "The remaining notes are on the crystal's structure and ground state.", "Another structure of this formula, one from OQMD in space group R-3m too but with its atoms arranged differently, lies 9 meV per atom below the crystal.", "In its magnetic order, a distortion strains the crystal by up to 1.5% and shifts atoms by up to 0.01 Å, which is averaged out in the structure that is given."]}, "run_times": {"this_property": ["r²SCAN single point with electric field gradients, 2 runs (13 atoms, spin-polarised): 3.2 min (500 k-points) and 4.0 min (1,014 k-points) on 16 vCPUs (AMD EPYC).", "r²SCAN single point (13 atoms, 512 k-points, spin-polarised): 3.5 min on 16 vCPUs (AMD EPYC).", "Together these used 2.9 vCPU-hours."]}}